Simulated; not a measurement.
{"formula": "HfP2S6", "space_group": "Fdd2", "property": "point defect", "of": {"defect": "Hf vacancy"}, "method": {"name": "r²SCAN+rVV10 supercell at one k-point, searched from several starting structures in PBEsol, corrected for its size, and set against HSE06's band edges", "program": "VASP 6.6.1, with our DFT code for the band edges and the permittivity, and pydefect 0.10.1 for the correction", "known_error": "This sort of defect wasn't checked systematically, but donors' levels deeper than 0.1 eV were 0.4 eV from measured ones on average, and anion vacancies' 0.6 eV; formation energies were 0.5 eV off for Schottky and Frenkel pairs, nearly all in halides, and a like calculation of neutral oxygen vacancies was 0.8 eV off."}, "notes": ["Charges from +2 to −4 were calculated, in a supercell of 54 atoms whose images lie 11.4 Å apart. There, at one mean-value k-point, away from Γ, VASP relaxed 20 defect structures with PBEsol, and then, with r²SCAN+rVV10, the best at each charge that the defect held. A relaxation stops, often at its first step in the second functional, once it is predicted to gain under 4 meV more in the first or 8 meV in the second, and that gain is counted. One that runs out of steps may have up to 50 meV left. The size correction (after Kumagai and Oba) uses a static permittivity of 5.4 to 10.0 by axis.", "Each charge's spin was chosen in PBEsol, at a k-point that splits degenerate levels, so a higher one may be the true one. Only the nearest neighbours are listed, so longer bonds may be left out.", "The remaining notes are on the crystal's structure and ground state.", "The gap in r²SCAN+rVV10 is typically 20 to 30% too narrow, by our tests."], "caution": "Some of these results are doubtful; see the notes after them.", "structure": {"cell": {"a": 7.678, "b": 11.352, "c": 21.563}, "sites": [["Hf", "8a", 0, 0, 0], ["P", "16b", 0.1121, 0.0615, 0.1615], ["S", "16b", 0.0137, 0.2226, 0.9858], ["S", "16b", 0.0091, 0.2254, 0.1694], ["S", "16b", 0.012, 0.2726, 0.331]], "relaxed_in": "r²SCAN+rVV10", "starting_structure": "a calculated one from the Materials Project"}, "values": {"stable_charges": null, "transition_levels": null, "formation_energy_with_fermi_level_at_valence_band_top_eV": null, "formation_energy_with_fermi_level_in_mid_gap_eV": null}, "ground_state": {"method": "r²SCAN+rVV10", "program": "our DFT code", "energy_above_hull_meV_per_atom": 0, "magnetic_order": "none"}, "notes_on_the_results": {"notes": ["The band edges are HSE06's, by our DFT code, 3.2 eV apart. Aligned by the mean electrostatic potential, HSE06's valence-band top lies 0.36 eV below r²SCAN+rVV10's, and its conduction-band bottom 0.28 eV above r²SCAN+rVV10's, whose gap is 2.60 eV with the supercell's settings. These values leave out spin–orbit coupling, which hardly changes the ground state's gap. Unless it is said below, a deep level stays put while those edges move, so its depth changes by that edge's shift.", "The defect's levels aren't settled, since at a charge of −1 and −2 the whole cell rearranged. Started from the same rearrangement, the perfect supercell gains nothing that matters in PBEsol, so the rearrangement is the defect's own, and reaches too far for this cell.", "The study goes on without counting those runs of the defect, so none of the numbers below is settled. That leaves no calculated state at a charge of −1, though one there may be stable. It may lie far lower, so any formation energy below may be far too high, and any charge beyond those that were calculated is a guess. As the Fermi level rises through the gap, the defect's charge goes from +2 to +1, then 0, then −2, then −3, then −4. (+2/+1) lies 0.01 eV above the valence-band top and 3.24 eV below the conduction-band bottom. (+1/0) lies 0.55 eV above the valence-band top and 2.70 eV below the conduction-band bottom. (0/−2) isn't settled: at a charge of −1, a state that holds its hole may be missing. Whatever that state's energy, the charges 0 and −2 cross 2.01 eV above the valence-band top and 1.24 eV below the conduction-band bottom. The charge of 0 may not be stable at all, since the state at a charge of −1 may lie lower. (−2/−3) lies 2.19 eV above the valence-band top and 1.06 eV below the conduction-band bottom. (−3/−4) lies 2.84 eV above the valence-band top and 0.40 eV below the conduction-band bottom.", "At a charge of 0, one S atom nearby moves 1.4 Å, and then has 1 S at 2.06 Å and 1 P at 2.16 Å, while 3 other S atoms move 0.9 to 1.4 Å. At a charge of +1, with one unpaired electron and 65% of the atoms' spin on four S, one S atom nearby moves 1.6 Å, and then has 1 S at 2.03 Å and 1 P at 2.22 Å, while 3 other S atoms move 1.1 to 1.6 Å. At a charge of +2, one S atom nearby moves 1.7 Å, and then has 1 S at 2.01 Å and 1 P at 2.30 Å, while 3 other S atoms move 1.1 to 1.6 Å. At a charge of −2, with two unpaired electrons and 80% of the atoms' spin on four S, its 6 nearest S (at first 2.55 Å away) move by up to 0.2 Å outwards and 0.3 Å inwards, and its 2 nearest P (at first 3.06 Å away) move about 0.15 Å inwards. At a charge of −3, with one unpaired electron and 82% of the atoms' spin on two S, its 6 nearest S (at first 2.55 Å away) move by up to 0.3 Å outwards and 0.6 Å inwards, and its 2 nearest P (at first 3.06 Å away) move about 0.1 Å inwards.", "Formation energy, not settled: 2.92 eV with the Fermi level in mid-gap (2.36 eV at the valence-band top and −1.01 eV at the conduction-band bottom), under the conditions of growth that favour the defect most, with a chemical potential, counted from the element at 0 K, of −5.35 eV for Hf, in equilibrium with solid HfP₂S₇ (structure by analogy) and solid P₄S₇ from the Materials Project. Under the conditions that favour it least, it costs 0.74 eV more. Where the energy is below zero, the defect would form until it had moved the Fermi level.", "At a charge of −3 the defect can capture a hole from the valence-band top, which frees 2.19 eV. Its luminescence isn't settled, since its levels aren't, so these numbers are only for information. The atoms then move, by 8.5 amu^½ Å in mass-weighted distance, and give 0.32 eV to phonons, so the emission peaks at 1.87 eV. Of that relaxation, 0.11 eV is the correction for the cell's size, mostly for the ions' polarisation beyond it. The motion and its forces are only those within the cell. By the forces that set off that motion, the phonons' mean energy is 32 meV, and so the Huang–Rhys factor is 9.9. That makes the band 0.24 eV wide at half its height in the cold, and 0.32 eV at 300 K. The two states' parabolas cross 2.7 eV up, which is the classical barrier to capture without light. Any error in HSE06's gap passes into these energies.", "At a charge of −1 and −2 at least one starting structure didn't settle, or rearranged the whole cell, and is left out. That near the valence-band top, and at so high a charge, (+2/+1) may not lie in the gap at all, given the error of the correction for the cell's size.", "These further numbers aren't settled. States at a charge of −1 and −2 aren't counted, since the whole cell rearranged. If they are counted, then by r²SCAN+rVV10's own states, at +2, +1, 0, −1, −2, −3 and −4, (0/−1) lies 1.42 eV above the valence-band top, (−1/−2) lies 1.57 eV below the conduction-band bottom and (−2/−4) lies 0.27 eV below the conduction-band bottom. The formation energy in mid-gap is then 2.72 eV, under the conditions of growth that favour the defect most.", "Another form of this crystal is 4 meV per atom lower, so this one may be unstable to a distortion that this supercell can't hold."]}, "run_times": {"this_property": ["Our DFT code, r²SCAN single point, 2 runs (18 atoms): 12 s (24 k-points) and 31 s (96 k-points) on 4 vCPUs (AMD EPYC).", "Our DFT code, r²SCAN single point with band energies, 2 runs (18 atoms, 24 k-points): 13 s (bands at 31 k-points) and 16 s (bands at 54 k-points) on 16 vCPUs (AMD EPYC).", "Our DFT code, r²SCAN single point with band energies, 2 runs (18 atoms): 20 s (24 k-points, bands at 10 k-points) and 27 s (63 k-points, bands at 4 k-points) on 4 vCPUs (AMD EPYC).", "Our DFT code, HSE06 single point with band energies (18 atoms, 24 k-points, bands at 4 k-points): 3.0 min on 16 vCPUs (AMD EPYC).", "Our DFT code, r²SCAN DFPT Γ-point phonons, permittivity and Born charges with their ground state (18 atoms, 32 k-points, further k-points of its own for the field's response): 75 s on 16 vCPUs (AMD EPYC).", "pydefect, finite-size charge corrections, 27 runs: 2 to 4 s each on 4 vCPUs (AMD EPYC), summing to 87 s.", "Its runs, timed or not, include those on the perfect crystal, and any on an element, but not those behind its hull of competing phases."]}}